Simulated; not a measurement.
{"fragment": "AlH2(iPr-amd)", "formula": "AlC8H19N2", "abbreviations": {"iPr-amd": "N,N'-diisopropylacetamidinate, C8H17N2"}, "face": "Cu(111)", "about": "Part of a network of reactions for the thermal atomic layer deposition of Cu on itself. The slab was cut from the crystal at rev-vdW-DF2's lattice (a = 3.608 Å), and is 6.2 Å thick, with its lowest 50% of atoms held. In rev-vdW-DF2's tests of this slab with Cl, CO and an adatom, a finer k-mesh than the energies' moved an energy of adsorption by up to 0.02 eV (1.4%), a wider cell (where the site was the same) by 0.03 eV (2.2%), and more held layers by 0.04 eV (3.0%), where the percentages are of those energies' mean size.", "method": "Plane-wave PAW DFT. rev-vdW-DF2 made the structures and vibrations, from starts that learned potentials proposed, and r²SCAN+rVV10, optB88-vdW and RPBE are single points on those structures. optB88-vdW is close kin to rev-vdW-DF2, so their agreement shows little, and RPBE has no dispersion, so it binds large fragments too weakly. A star marks what is adsorbed. Each fragment is alone in its cell on a clean face, where a film that grows is crowded and rough. Energies are electronic, with no zero-point energy unless they say so. The slab is Cu100, with its lowest 50 atoms held, in a cell of 1.41 nm² by 25 Å, with a dipole correction. Its k-mesh is 2×2 shifted for structures and 3×3 shifted for energies, which are extrapolated from a Gaussian smearing of 0.2 eV. Each energy had a search for lower electronic states. rev-vdW-DF2's also tested for a magnet, and the other methods have spin only where it found one. Free molecules and solids were relaxed in rev-vdW-DF2 too, in cells and meshes of their own, and each method has one cutoff for them and the slab. Atoms count as bonded within 1.22 times the sum of their covalent radii plus 0.1 Å, and hollows of different stacking aren't told apart. Wavenumbers are with the slab held still, so by the reduced mass the stretch of a bond to one of its atoms is too low, by up to about half where that atom is much the lighter.", "search": "The learned potential PET-MAD relaxed 112 starts, which were made by docking it at random sites. It then tried 96 changes to the lowest. Another learned potential relaxed 144 more starts. DFT relaxed 4 of the proposed structures.", "known_errors": ["Against 9 binding energies of H, O and small molecules on Ru, Rh and Ir, derived from measurements, the mean absolute error was 0.33 eV (29% of the mean size) in rev-vdW-DF2, 0.49 (43%) in r²SCAN+rVV10, 0.33 (29%) in optB88-vdW and 0.29 (25%) in RPBE. In rev-vdW-DF2, all of them were too strong. RPBE's error is mostly that of NH₃ and two alkanes, which it binds too weakly or not at all. In rev-vdW-DF2, 7 differences between them of over 0.2 eV (0.61 on average) were 25% off, and 100% had the right sign. So rev-vdW-DF2 missed our pass mark (0.2 eV and 25%, with differences under 50% off and 85% right in sign). Trends between faces are barely tested. No measured case had a halogen, a precursor or a large ligand, or was on Mo or a compound.", "In all 26 whole reactions that were checked against tabulated enthalpies (of metal halides, carbonyls and RuO₄), all four methods put the way from the gaseous precursor to the film too far uphill, by a mean 1.6 to 1.9 eV a molecule (47% to 57% of the mean size). Their spread doesn't show this error, and how it's shared among the steps is unknown.", "A random 75 early fragments were searched again, about three times as hard and from another seed. In rev-vdW-DF2 that found a state over 0.1 eV lower (3% of a mean formation energy) in 6 of them, by at most 0.8 eV. The larger ones among them had had about 50 to 65 starts on PET-MAD, where later ones have 112."], "first_starts_that_became_something_else_on_PET-MAD": {"AlH(iPr-amd)* + H*": 72, "Al(iPr-amd)* + 2 H*": 17}, "adsorption_energy_eV": {"reaction": "AlH2(iPr-amd)(g) → AlH2(iPr-amd)*", "rev-vdW-DF2": -1.77, "r²SCAN+rVV10": -2.28, "optB88-vdW": -1.8, "RPBE": -0.49, "range": "1.79 eV, 113% of their mean size (0.51 eV without RPBE)", "signs": "agree"}, "formation_energy_eV": {"reaction": "Al(solid) + 8 CH4(g) + 2 NH3(g) → AlH2(iPr-amd)* + 9.5 H2(g)", "rev-vdW-DF2": 4.45, "r²SCAN+rVV10": 4.9, "optB88-vdW": 4.14, "RPBE": 7.45, "range": "3.31 eV, 63% of their mean size (0.76 eV without RPBE)", "signs": "agree"}, "desorption": {"about": "Whole, by detailed balance with an ideal gas, assuming that every collision sticks with no barrier, on 15 sites a nm². It may react sooner. The adsorbate's atoms vibrate harmonically on a rigid slab, with imaginary modes and those under 50 cm⁻¹ raised to that, which understates the entropy of what is loosely bound.", "°C": [200, 300, 400], "rev-vdW-DF2_zero_point_change_on_adsorbing_eV": 0.0, "free_energy_of_adsorption_at_10_Pa_eV": {"rev-vdW-DF2": [-0.41, -0.14, 0.13], "r²SCAN+rVV10": [-0.92, -0.64, -0.37], "optB88-vdW": [-0.44, -0.16, 0.11]}, "log10_rate_constant_per_s": {"rev-vdW-DF2": [-0.6, 2.5, 4.7], "r²SCAN+rVV10": [-6.0, -1.9, 1.0], "optB88-vdW": [-0.8, 2.3, 4.6], "range": [5.4, 4.4, 3.7]}, "unbound_at_this_structure_or_too_weakly_bound_for_a_rate_in": ["RPBE"]}, "in_rev-vdW-DF2": {"bonded": "Al to 3 Cu; H to 1 Cu (×2)", "bonds_to_the_slab_Å": {"Al1–Cu(s)": [2.44, 2.46, 2.81], "H29–Cu(s)": [1.6], "H30–Cu(s)": [1.61]}, "own_bonds_Å": {"Al1–C6": 2.34, "C2–C6": 1.5, "Al1–N7": 1.91, "C6–N7": 1.34, "N7–C8": 1.46, "C8–C10": 1.53, "C8–C14": 1.53, "Al1–N18": 1.93, "C6–N18": 1.34, "N18–C19": 1.46, "C19–C21": 1.53, "C19–C25": 1.53, "Al1–H29": 1.79, "Al1–H30": 1.78}, "bader_charge_e": 0.37, "bader_charges_e": {"Al1": 2.23, "C2": 0.02, "C6": 0.97, "N7": -1.37, "C8": 0.38, "C10": 0.02, "C14": 0.02, "N18": -1.35, "C19": 0.4, "C21": 0.02, "C25": 0.02}, "work_function_eV": {"clean": 5.04, "with_it": 3.75}, "d_band_centre_of_the_bonded_atoms_when_clean_eV": -2.45, "largest_move_of_a_slab_atom_Å": 0.1, "wavenumbers_cm-1": "16 27 28 41 53 56 73 79 88 110 149 168 206 224 233 235 242 266 271 280 291 330 376 403 413 438 461 498 542 573 670 796 824 863 899 901 914 923 924 975 1004 1012 1064 1074 1106 1118 1123 1150 1156 1246 1293 1307 1322 1339 1346 1348 1351 1367 1369 1403 1407 1426 1426 1429 1431 1438 1443 1447 1449 1452 1455 1477 1485 2828 2895 2924 2935 2935 2939 2959 2991 3002 3003 3007 3007 3009 3010 3017 3021 3079", "structure_Å": "Al1 0.00 0.00 2.08; C2 0.87 -0.05 5.81; H3 1.20 -1.07 6.06; H4 -0.02 0.16 6.43; H5 1.67 0.65 6.07; C6 0.52 0.02 4.36; N7 1.29 0.52 3.38; C8 2.60 1.16 3.46; H9 2.87 1.34 2.39; C10 3.69 0.25 4.02; H11 4.68 0.71 3.86; H12 3.58 0.06 5.10; H13 3.69 -0.72 3.50; C14 2.56 2.54 4.11; H15 3.53 3.05 3.99; H16 2.34 2.49 5.19; H17 1.79 3.17 3.64; N18 -0.63 -0.44 3.84; C19 -1.65 -1.20 4.54; H20 -1.65 -0.92 5.61; C21 -3.02 -0.85 3.95; H22 -3.06 -1.12 2.88; H23 -3.22 0.23 4.03; H24 -3.82 -1.41 4.46; C25 -1.37 -2.71 4.42; H26 -1.40 -3.02 3.37; H27 -0.39 -2.96 4.83; H28 -2.14 -3.29 4.97; H29 0.29 -1.70 1.59; H30 -1.19 1.25 1.65; Cu(s) -1.00 1.01 0.07; Cu(s) 0.32 -1.31 0.04; Cu(s) 1.59 0.96 -0.04"}, "doubts": ["Some of these results are doubtful; see the notes after them."], "notes_on_the_results": {"doubts": ["In DFT 3 of its 4 starts didn't stay whole, and the lowest of those became AlH(iPr-amd)* + H*, so this minimum may be a high and short-lived one, whose energy is no guide to how strongly the face binds it."]}, "run_times": ["a search for a fragment's poses with the learned potential PET-MAD (130 atoms): 2,020 s on 16 vCPUs (Intel Xeon).", "relaxations with a learned potential, and not DFT (130 atoms): 57 s on one shared H100.", "rev-vdW-DF2 relaxation of a slab, 5 runs (100 to 130 atoms): 52 to 1,438 s each on 16 vCPUs (AMD EPYC, Intel Xeon).", "rev-vdW-DF2 single point on a slab, with a search for lower electronic states, 3 runs (100 to 130 atoms): 39 to 1,073 s each on 16 vCPUs (AMD EPYC, Intel Xeon).", "r²SCAN+rVV10 single point on a slab, with a search for lower electronic states, 2 runs (100 to 130 atoms): 264 to 426 s each on 16 vCPUs (AMD EPYC).", "optB88-vdW single point on a slab, with a search for lower electronic states, 2 runs (100 to 130 atoms): 178 to 194 s each on 16 vCPUs (AMD EPYC, Intel Xeon).", "RPBE single point on a slab, with a search for lower electronic states, 2 runs (100 to 130 atoms): 118 to 206 s each on 16 vCPUs (Intel Xeon).", "rev-vdW-DF2 force constants of an adsorbate by finite differences in the DFT code, 5 runs (130 atoms): 1,802 to 4,712 s each on 16 vCPUs (AMD EPYC, Intel Xeon)."]}